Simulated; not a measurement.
{"formula": "Al4As2O9", "space_group": "Pbam", "property": "refractive index and optical absorption", "method": {"name": "r²SCAN by independent particles, moved to HSE06's gap, without excitons, local fields, phonons or spin–orbit coupling", "program": "dft", "known_error": "In our tests on 54 crystals with direct gaps over 1.2 eV, it missed the refractive index measured below the gap by 3% on average, while Abbe numbers were about a quarter too high, and absorption near the edge was often only half the measured."}, "notes": ["Coordinates of k are in the reciprocal axes of the conventional cell.", "The remaining notes are on the crystal's structure and ground state.", "The gap in r²SCAN is typically 20 to 30% too narrow, by our tests."], "values": {"refractive_index_at_long_wavelengths": 1.81, "electronic_permittivity": 3.29, "refractive_index_at_589_nm": 1.84, "refractive_index_at_589_nm_by_polarisation": {"along a": 1.82, "along b": 1.85, "along c": 1.85}, "birefringence_at_long_wavelengths": 0.024, "birefringence_at_589_nm": 0.028, "abbe_number": 43, "onset_of_direct_absorption_at_1_per_μm_eV": 5.66, "onset_above_band_gap_eV": 0.44, "onset_of_direct_absorption_at_10_per_μm_eV": 6.12, "direct_absorption_at_589_nm_per_μm": 0, "efficiency_of_an_ideal_solar_cell_0.5_μm_thick_by_direct_absorption_percent": 0.0}, "structure": {"cell": {"a": 7.679, "b": 7.884, "c": 5.58}, "sites": [["Al", "4e", 0, 0, 0.2423], ["Al", "4g", 0.1519, 0.3413, 0], ["As", "4h", 0.1951, 0.6901, 0.5], ["O", "2c", 0, 0.5, 0], ["O", "4g", 0.1286, 0.9046, 0], ["O", "4h", 0.1385, 0.9143, 0.5], ["O", "8i", 0.1438, 0.2037, 0.2607]], "relaxed_in": "r²SCAN", "starting_structure": "a guess, made by putting other elements into another crystal's structure, and relaxing or resizing it with learned potentials"}, "ground_state": {"method": "r²SCAN", "program": "dft", "energy_above_hull_meV_per_atom": 0, "magnetic_order": "none"}, "notes_on_the_results": {"notes": ["Every transition is moved up by 0.85 eV, which makes the least direct gap 5.30 eV, as in HSE06. The band gap in HSE06 is 5.23 eV, and without phonons nothing is absorbed between the two.", "The transition across r²SCAN's least direct gap, at the zone-boundary point k = (0, 0, 0.5), is forbidden or nearly so: its Kane energy 2|p|²/m is under 0.01 eV. The first transition at that point whose mean Kane energy is 1 eV or more lies 0.39 eV higher.", "Direct absorption that is under 1 per μm, but can still matter in a thick piece, begins at the least direct gap of 5.30 eV.", "Some polarisation reaches 1 per μm at 5.48 eV, and at 6.06 eV all of them do, a spread of 0.57 eV. By axis, it is first reached at 5.87 eV along a, 6.06 eV along b and 5.48 eV along c.", "Up to 12 eV, the mean ε₂, smoothed, has peaks of 3.5 at 7.0 eV and 3.2 at 11.1 eV.", "The onsets share the error of HSE06's gap. In our tests on crystals other than halides to which it gave 4 to 6 eV, HSE06 missed 14 measured band gaps by 0.4 eV on average, nearly always too narrow, and 28 edges of absorption by as much, either way."]}, "run_times": {"this_property": ["HSE06 single point with band energies (30 atoms, 16 k-points, bands at 1 k-point): 27 s on 16 vCPUs (AMD EPYC).", "r²SCAN single point with independent-particle optics, 2 runs (30 atoms, 48 k-points): 23 s (1 k-point for the optics, 48 empty bands) and 8.7 min (79 empty bands) on 4 vCPUs (AMD EPYC).", "Together these used 44 vCPU-minutes."]}}